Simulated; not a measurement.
{"material": "amorphous SiO₂/largely crystalline HfO₂ with an oxide layer of 75% Nb and 25% B", "family": "dipole layers between amorphous silica and largely crystalline hafnia", "design": {"dopant": "Nb", "codopant": "B", "share": 25}, "added_cations_1e14_per_cm2": {"B": 1.81, "Nb": 5.44}, "method": "Learned potentials made this structure. NEP89 quenched the two films, and PET-MAD relaxed them, and then, with every mass set to 25 u, melted the middle of the stack at 5000 K, held it at 3200 K for 4.5 ps, cooled it to 1400 K in 9 ps and then to 100 K, and relaxed it. r²SCAN at 500 eV (PAW, Γ point, dipole correction) then relaxed it for up to 12 steps, towards 0.12 eV/Å. Atoms tagged 0 stayed where the potentials put them, and those tagged 2 moved as one body. The undoped stacks' and crystalline oxides' values were calculated beforehand in the DFT code, with the same PAW files. A threshold shift is the vacuum step of a blank, which is the same stack with a layer of HfO₂, less this stack's.", "check_against_measurements": "This method missed its check: for six elements, differences between mean shifts were 0.32 V off, where 0.25 was allowed and predicting no change gives 0.44. That supports a large change's direction, and not its size. The other quantities are unchecked. No measured shift was compared for B. No measured shift was compared for Nb.", "limits": "There is no silicon channel, gate metal or fixed charge, and the layer was put at the interface by hand. The potentials have no explicit long-range electrostatics. PET-MAD's energies favour large dipoles more than r²SCAN's do, so it probably exaggerates differences between layers. The slab's free faces can set its gap. The melt's height is fixed by an assumed volume for each oxide, which the added thickness mostly repeats.", "note": "This is one small glass. Its step scatters from glass to glass by 0.6 to 1.2 V, depending on the layer, so only the mean of many is a prediction. A state's shares are as the DFT code divides it among the atoms, and another division would give other shares.", "zero_of_the_shifts": "The blank only adds HfO₂ to HfO₂, which should shift nothing, yet its vacuum step lies 0.26 ± 0.05 V from that of the stack with no layer, for an unknown cause. So the zero of these shifts is unsure by about that much, and those from the blank were mostly more negative than the measured ones. This layer's mean shift is negative from the blank and positive from the stack with no layer, so the calculation doesn't show which way it moves a threshold.", "threshold_shift_of_all_cells_V": {"mean": -0.247, "standard_error": 0.063, "cells": 122, "mean_from_the_stack_with_no_layer": 0.011}, "r2SCAN": {"vacuum_step_hafnia_less_silica_eV": -1.623, "slab_gap_eV": 3.034, "highest_filled_state_shares": {"O": 0.94, "Si": 0.0, "Hf": 0.05, "Nb": 0.0, "B": 0.0}, "lowest_empty_state_shares": {"O": 0.33, "Si": 0.0, "Hf": 0.04, "Nb": 0.62, "B": 0.01}, "threshold_shift_V": -0.022, "largest_force_left_eV_per_angstrom": 0.11, "dopants": {"B": {"effective_coordination_number": 2.98, "oxygen_bond_angstrom": 1.373, "share_of_its_oxygens_on_Si": 0.0, "share_of_its_oxygens_on_Hf": 0.33}, "Nb": {"effective_coordination_number": 4.41, "oxygen_bond_angstrom": 1.894, "share_of_its_oxygens_on_Si": 0.13, "share_of_its_oxygens_on_Hf": 0.52}}, "Si_O_Si_bridges": 46, "oxygens_on_one_Si": 4, "O_O_bonds": 0}, "structure_from_the_learned_potentials": {"cell_angstrom": [10.5, 10.5, 29.0], "elements": "O Si Si O O Si Si O O Si O O Si O O O O O Si O O O O O O O O O Si O O Si O O O Si Si O O O Si O O O Si O O Si O O Si Si Si O Si O O O O Si O O Si Si Si O Si Si O O O O O O Hf O Hf Hf O O O O Hf Hf O Hf O O O O O O Hf Hf O O Hf Hf O O Hf O O Hf Hf O O O O Hf Hf O O Hf O O Hf O O O O O Hf O O Hf O Hf O Hf O O O O Hf O O O Hf O O O O Hf O O Nb B O Nb O O O O O O O B Nb Nb O O O O O Nb O O O Nb", "tags": "01110100000101101000111101010101000000001111011110100011100101011101100111221122212122111222121122112212222111121121112212121211122222121122112111111111111111111111111111", "positions_angstrom": [[0.079, 10.281, 7.438], [8.15, 3.132, 11.38], [7.086, 5.674, 10.5], [0.836, 3.567, 9.599], [1.404, 2.57, 7.235], [6.715, 3.229, 8.895], [5.028, 10.358, 6.803], [2.867, 2.865, 5.124], [10.083, 4.404, 7.458], [9.795, 4.608, 5.847], [2.537, 8.238, 8.207], [7.96, 2.702, 9.818], [1.362, 2.436, 5.613], [9.127, 8.93, 11.338], [4.438, 0.228, 10.726], [9.0, 10.304, 5.279], [7.811, 7.03, 10.057], [5.268, 10.115, 8.382], [1.043, 3.939, 8.034], [8.203, 4.44, 5.496], [8.638, 9.114, 8.787], [5.721, 6.093, 11.282], [1.46, 2.385, 12.158], [0.857, 9.058, 9.967], [4.459, 1.349, 6.499], [0.295, 0.125, 12.281], [0.972, 0.906, 5.223], [4.704, 8.107, 9.874], [0.024, 10.211, 5.801], [2.208, 4.658, 11.47], [4.045, 9.175, 6.27], [4.416, 1.854, 10.697], [6.815, 3.069, 7.279], [0.403, 8.743, 5.28], [2.076, 5.134, 7.64], [9.358, 0.05, 8.491], [3.682, 5.298, 7.862], [0.218, 3.483, 5.086], [10.279, 6.094, 5.397], [7.656, 1.917, 5.16], [4.406, 6.679, 10.542], [0.541, 7.43, 15.726], [8.06, 4.764, 11.42], [3.028, 2.429, 10.116], [0.621, 7.326, 6.02], [3.955, 5.565, 9.436], [7.028, 2.618, 12.444], [5.253, 9.612, 9.895], [6.727, 9.49, 10.55], [2.228, 7.192, 5.809], [10.351, 9.905, 10.92], [4.264, 2.882, 5.97], [7.805, 0.562, 6.024], [8.265, 0.832, 7.57], [0.118, 1.698, 12.731], [5.487, 2.445, 9.623], [6.662, 4.834, 9.173], [6.435, 10.212, 6.02], [4.238, 3.925, 7.228], [1.792, 6.201, 11.376], [4.31, 6.599, 7.108], [1.147, 6.56, 9.927], [3.308, 7.849, 6.818], [1.84, 3.235, 10.84], [1.127, 7.835, 8.905], [9.854, 0.615, 9.906], [7.058, 3.302, 5.708], [8.03, 8.605, 10.197], [2.923, 8.324, 15.762], [5.545, 3.432, 5.091], [0.199, 7.421, 7.604], [1.914, 4.878, 14.708], [9.727, 7.375, 20.249], [5.135, 5.638, 18.438], [4.183, 3.797, 22.388], [0.301, 3.799, 23.862], [8.432, 7.874, 18.715], [6.415, 5.351, 19.867], [5.598, 5.552, 21.905], [3.069, 5.546, 22.1], [2.743, 0.295, 23.911], [7.119, 9.394, 18.394], [6.847, 2.046, 23.488], [3.278, 5.582, 19.482], [8.32, 5.547, 22.1], [6.848, 9.045, 23.489], [10.333, 8.839, 18.186], [5.836, 4.6, 14.115], [7.004, 3.406, 19.816], [7.992, 7.295, 23.912], [5.552, 3.8, 23.86], [5.596, 2.049, 21.903], [10.385, 1.448, 16.251], [1.598, 9.044, 23.49], [10.462, 5.573, 17.735], [9.714, 3.6, 20.202], [1.597, 5.545, 23.491], [4.184, 7.297, 22.39], [2.341, 8.812, 18.27], [1.674, 6.831, 19.905], [1.597, 2.046, 23.488], [0.302, 0.299, 23.862], [4.48, 2.304, 12.268], [9.435, 3.796, 22.388], [9.434, 7.298, 22.389], [0.301, 7.301, 23.864], [0.347, 2.05, 21.905], [3.628, 3.102, 15.149], [9.325, 0.678, 20.212], [0.12, 5.418, 19.701], [8.553, 2.056, 18.982], [3.07, 9.046, 22.1], [6.288, 1.747, 15.052], [6.671, 0.263, 16.732], [7.993, 0.295, 23.911], [6.562, 1.478, 18.402], [1.002, 8.813, 19.856], [8.608, 0.91, 17.043], [2.742, 7.293, 23.913], [3.069, 2.048, 22.099], [0.169, 1.95, 18.256], [8.319, 9.047, 22.1], [3.277, 1.707, 16.73], [2.743, 3.796, 23.914], [2.817, 5.997, 17.537], [9.433, 0.297, 22.387], [4.743, 0.218, 20.238], [5.237, 2.142, 19.73], [4.919, 8.328, 17.838], [4.183, 0.297, 22.388], [5.551, 0.301, 23.861], [0.348, 5.551, 21.906], [8.32, 2.048, 22.098], [5.551, 7.3, 23.864], [5.503, 8.849, 19.717], [0.348, 9.05, 21.904], [6.931, 7.432, 20.069], [1.727, 0.405, 16.573], [6.848, 5.545, 23.49], [5.598, 9.05, 21.906], [4.254, 7.293, 20.311], [8.819, 3.349, 17.272], [7.993, 3.795, 23.913], [1.105, 2.079, 19.94], [8.145, 5.725, 18.728], [0.813, 6.538, 12.61], [0.429, 6.104, 14.425], [2.337, 3.677, 15.26], [1.665, 0.21, 20.102], [1.388, 8.988, 16.724], [9.205, 7.394, 13.924], [4.68, 0.396, 16.591], [4.46, 4.013, 20.329], [7.038, 5.128, 16.077], [5.121, 6.378, 15.453], [1.765, 4.15, 19.75], [3.201, 6.975, 11.576], [6.028, 5.377, 15.242], [5.653, 2.785, 13.727], [8.812, 5.093, 16.887], [8.475, 7.348, 16.734], [10.326, 1.807, 14.29], [10.269, 9.859, 15.631], [9.507, 2.524, 11.91], [1.534, 2.942, 16.097], [8.923, 8.508, 15.305], [9.636, 4.974, 15.055], [7.351, 9.469, 15.267], [3.523, 2.241, 18.577], [4.039, 7.149, 16.784]]}, "structure_after_r2SCAN": {"cell_angstrom": [10.5, 10.5, 29.0], "elements": "O Si Si O O Si Si O O Si O O Si O O O O O Si O O O O O O O O O Si O O Si O O O Si Si O O O Si O O O Si O O Si O O Si Si Si O Si O O O O Si O O Si Si Si O Si Si O O O O O O Hf O Hf Hf O O O O Hf Hf O Hf O O O O O O Hf Hf O O Hf Hf O O Hf O O Hf Hf O O O O Hf Hf O O Hf O O Hf O O O O O Hf O O Hf O Hf O Hf O O O O Hf O O O Hf O O O O Hf O O Nb B O Nb O O O O O O O B Nb Nb O O O O O Nb O O O Nb", "tags": "01110100000101101000111101010101000000001111011110100011100101011101100111221122212122111222121122112212222111121121112212121211122222121122112111111111111111111111111111", "positions_angstrom": [[0.079, 10.281, 7.438], [8.208, 3.11, 11.323], [7.136, 5.662, 10.494], [0.863, 3.559, 9.599], [1.404, 2.57, 7.235], [6.741, 3.222, 8.888], [5.028, 10.358, 6.803], [2.867, 2.865, 5.124], [10.083, 4.404, 7.458], [9.795, 4.608, 5.847], [2.537, 8.238, 8.207], [8.014, 2.692, 9.761], [1.362, 2.436, 5.613], [9.14, 8.961, 11.35], [4.469, 0.189, 10.732], [9.0, 10.304, 5.279], [7.878, 7.014, 10.068], [5.268, 10.115, 8.382], [1.043, 3.939, 8.034], [8.203, 4.44, 5.496], [8.655, 9.11, 8.794], [5.772, 6.087, 11.27], [1.527, 2.409, 12.147], [0.864, 9.018, 9.975], [4.459, 1.349, 6.499], [0.377, 0.132, 12.244], [0.972, 0.906, 5.223], [4.745, 8.077, 9.827], [0.024, 10.211, 5.801], [2.359, 4.624, 11.382], [4.045, 9.175, 6.27], [4.445, 1.812, 10.662], [6.815, 3.069, 7.279], [0.403, 8.743, 5.28], [2.076, 5.134, 7.64], [9.358, 0.05, 8.491], [3.682, 5.298, 7.862], [0.218, 3.483, 5.086], [10.279, 6.094, 5.397], [7.656, 1.917, 5.16], [4.46, 6.664, 10.523], [0.695, 7.42, 15.594], [8.115, 4.739, 11.392], [3.046, 2.342, 10.058], [0.621, 7.326, 6.02], [3.997, 5.55, 9.424], [7.083, 2.558, 12.35], [5.278, 9.585, 9.883], [6.746, 9.462, 10.542], [2.228, 7.192, 5.809], [10.38, 9.902, 10.908], [4.264, 2.882, 5.97], [7.805, 0.562, 6.024], [8.265, 0.832, 7.57], [0.177, 1.708, 12.668], [5.525, 2.422, 9.613], [6.695, 4.826, 9.172], [6.435, 10.212, 6.02], [4.238, 3.925, 7.228], [1.874, 6.147, 11.307], [4.31, 6.599, 7.108], [1.199, 6.521, 9.882], [3.308, 7.849, 6.818], [1.909, 3.206, 10.796], [1.136, 7.816, 8.897], [9.884, 0.607, 9.895], [7.058, 3.302, 5.708], [8.059, 8.593, 10.205], [3.115, 8.28, 15.62], [5.545, 3.432, 5.091], [0.199, 7.421, 7.604], [2.146, 4.877, 14.577], [9.872, 7.44, 20.065], [5.288, 5.71, 18.2], [4.34, 3.86, 22.187], [0.458, 3.863, 23.661], [8.571, 7.959, 18.557], [6.55, 5.429, 19.677], [5.756, 5.615, 21.704], [3.226, 5.61, 21.899], [2.9, 0.359, 23.709], [7.269, 9.479, 18.234], [7.004, 2.109, 23.287], [3.399, 5.653, 19.293], [8.478, 5.61, 21.899], [7.005, 9.109, 23.287], [10.492, 8.888, 17.996], [5.978, 4.622, 13.866], [7.137, 3.483, 19.675], [8.15, 7.359, 23.711], [5.709, 3.863, 23.659], [5.753, 2.113, 21.702], [10.586, 1.392, 16.119], [1.755, 9.108, 23.288], [10.623, 5.574, 17.536], [9.861, 3.656, 20.027], [1.755, 5.609, 23.289], [4.342, 7.36, 22.188], [2.521, 8.829, 18.128], [1.803, 6.886, 19.715], [1.755, 2.109, 23.287], [0.459, 0.363, 23.66], [4.514, 2.302, 12.217], [9.592, 3.86, 22.187], [9.591, 7.362, 22.187], [0.458, 7.365, 23.663], [0.504, 2.114, 21.703], [3.858, 3.106, 15.017], [9.451, 0.66, 20.04], [0.241, 5.478, 19.505], [8.705, 2.108, 18.872], [3.227, 9.109, 21.899], [6.447, 1.805, 14.966], [6.858, 0.346, 16.554], [8.15, 0.359, 23.71], [6.721, 1.553, 18.248], [1.142, 8.882, 19.666], [8.796, 0.985, 16.908], [2.9, 7.357, 23.712], [3.226, 2.112, 21.898], [0.318, 2.053, 18.092], [8.477, 9.111, 21.899], [3.445, 1.709, 16.621], [2.901, 3.859, 23.712], [2.966, 6.015, 17.346], [9.59, 0.361, 22.186], [4.89, 0.283, 20.045], [5.384, 2.204, 19.552], [5.103, 8.353, 17.619], [4.34, 0.361, 22.186], [5.708, 0.364, 23.66], [0.506, 5.615, 21.704], [8.477, 2.111, 21.897], [5.708, 7.363, 23.662], [5.639, 8.916, 19.505], [0.505, 9.113, 21.703], [7.058, 7.501, 19.88], [1.93, 0.391, 16.467], [7.005, 5.609, 23.288], [5.755, 9.113, 21.704], [4.412, 7.342, 20.108], [8.794, 3.458, 17.25], [8.151, 3.859, 23.711], [1.338, 2.162, 19.732], [8.312, 5.801, 18.595], [0.852, 6.424, 12.515], [0.608, 6.038, 14.348], [2.551, 3.663, 15.095], [1.814, 0.274, 19.899], [1.603, 8.965, 16.559], [9.322, 7.352, 13.836], [4.855, 0.428, 16.501], [4.609, 4.091, 20.117], [7.233, 5.175, 15.791], [5.328, 6.426, 15.207], [1.907, 4.237, 19.572], [3.246, 6.97, 11.544], [6.211, 5.416, 14.968], [5.718, 2.792, 13.641], [8.926, 5.146, 16.741], [8.613, 7.375, 16.604], [10.346, 1.834, 14.212], [10.498, 9.855, 15.46], [9.582, 2.523, 11.826], [1.729, 2.892, 15.873], [9.111, 8.513, 15.168], [9.833, 4.897, 14.933], [7.565, 9.52, 15.141], [3.57, 2.259, 18.484], [4.277, 7.097, 16.614]]}, "run_times": ["melt and quench of 2 cells with the learned potential PET-MAD, 64 runs (170 atoms): 2,084 to 5,626 s each on 4 vCPUs (AMD EPYC, Intel Xeon).", "r²SCAN relaxation, 126 runs (170 atoms): 123 to 1,141 s each on 16 vCPUs (AMD EPYC, Intel Xeon).", "HSE06 single point, 4 runs (170 atoms): 560 to 1,243 s each on 16 vCPUs (Intel Xeon)."]}